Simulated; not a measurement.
{"formula": "MgMoO4", "space_group": "C2/m", "property": "relaxed structure and ground state", "method": {"name": "RPBE", "program": "dft", "in_general": "The crystal is relaxed with density functional theory in a plane-wave PAW code, using RPBE, a GGA functional, with spin. DFT starts from a learned potential's guess (PET-MAD or PET-OMat) where that lies near the starting structure, and from the starting structure too where the guess goes far. A few collinear magnetic orders are tried wherever a moment survives, and the relaxation keeps the starting symmetry unless such an order lowers it. All this is at 0 K, for perfectly ordered crystals, without zero-point energy, spin–orbit coupling, a Hubbard U or long-range dispersion forces."}, "values": {"volume_Å3_per_atom": 14.47, "density_g_per_cm3": 3.52, "formation_energy_eV_per_atom": -2.217, "band_gap_eV": 3.74, "least_direct_gap_eV": 3.74, "magnetic_order": "none"}, "structure": {"cell": {"a": 10.534, "b": 9.569, "c": 7.164, "beta": 105.91}, "sites": [["Mg", "4g", 0, 0.1816, 0], ["Mg", "4i", 0.2025, 0, 0.3608], ["Mo", "4h", 0, 0.2527, 0.5], ["Mo", "4i", 0.2725, 0, 0.9064], ["O", "4i", 0.1423, 0, 0.0384], ["O", "4i", 0.207, 0, 0.6514], ["O", "8j", 0.0429, 0.1545, 0.3078], ["O", "8j", 0.1336, 0.3474, 0.0288], ["O", "8j", 0.1385, 0.3563, 0.605]], "relaxed_in": "RPBE", "starting_structure": "a measured one from the Crystallography Open Database", "before_relaxation": {"space_group": "C2/m", "cell": {"a": 10.157, "b": 9.246, "c": 7.03, "beta": 105.9}, "sites": [["Mg", "4g", 0, 0.1766, 0], ["Mg", "4i", 0.1986, 0, 0.3593], ["Mo", "4h", 0, 0.2534, 0.5], ["Mo", "4i", 0.2712, 0, 0.9047], ["O", "4i", 0.1393, 0, 0.0383], ["O", "4i", 0.2003, 0, 0.6318], ["O", "8j", 0.0387, 0.1513, 0.3036], ["O", "8j", 0.1309, 0.3482, 0.0225], ["O", "8j", 0.1342, 0.3573, 0.6113]]}}, "measured": ["Measured at 293 K: a = 10.157 Å, b = 9.246 Å, c = 7.030 Å and β = 105.90° (Gemmi et al., Journal of Applied Crystallography, 2015; COD 2300504). The relaxed volume is 9.4% larger. In the measured cell, the relaxed fractional coordinates put every atom within 0.14 Å of its measured place."], "notes_on_the_results": {"notes": ["Relaxed MgMoO₄: space group C2/m, 24 atoms in the primitive cell, 14.47 Å³ per atom, 3.52 g/cm³", "Neighbours: Mg1 and Mg2 have 6 O at 2.07 to 2.26 Å [MgO₆ octahedron, angles 80 to 99°]. Mo1 and Mo2 have 4 O at 1.75 to 1.87 Å [MoO₄ tetrahedron, angles 105 to 118°]. O1 has 1 Mo at 1.87 Å and 3 Mg (1 at 2.22 and 2 at 2.26 Å). O2, O4 and O5 have 1 Mo at 1.75 to 1.77 Å and 1 Mg at 2.07 to 2.13 Å. O3 has 1 Mo at 1.82 Å and 2 Mg at 2.14 and 2.19 Å. The shortest Mg–Mg distance is 3.35 Å and Mg–Mo 3.53 Å.", "Formation energy: −2.217 eV per atom, from hcp Mg (space group P6_3/mmc), bcc Mo (space group Im-3m) and O₂ molecules.", "Magnetism: no moments survive from a start with parallel spins.", "Band gap (RPBE): 3.74 eV, direct, at Γ. The valence bands are as high at the zone-boundary point k = (1, 0, 0), to within 0.01 eV. Here k is in the reciprocal axes of the conventional cell."]}, "run_times": {"this_calculation": ["RPBE single point (24 atoms, 36 k-points, spin-polarised): 12 s on 4 vCPUs (AMD EPYC).", "RPBE single point (24 atoms, 120 k-points): 7 s on 16 vCPUs (AMD EPYC).", "RPBE relaxation (24 atoms, 36 k-points, 7 steps): 8 s on 16 vCPUs (AMD EPYC).", "RPBE single point with band energies (24 atoms, 36 k-points, bands at 62 k-points): 10 s on 16 vCPUs (AMD EPYC).", "RPBE single point with band energies (24 atoms, 36 k-points, bands at 21 k-points): 16 s on 4 vCPUs (AMD EPYC).", "Together these used 8.5 vCPU-minutes."]}}